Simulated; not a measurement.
{"formula": "Cd4SeS3", "space_group": "R3m", "property": "electric field gradients and quadrupole couplings", "method": {"name": "r²SCAN+rVV10", "program": "dft", "known_error": "In our tests on 74 crystals, 83 quadrupole couplings of various elements lay typically 10% from the measured ones, and within 25% four times in five, though small ones can be far off."}, "notes": ["The gradients are for atoms at rest. Vzz is the tensor's principal value of largest size. A coupling is the size of eQVzz/h, for the isotope's tabulated quadrupole moment Q (Stone, IAEA, INDC(NDS)-0833, 2021). A site's number counts its element's sites in the structure's order.", "The remaining notes are on the crystal's structure and ground state.", "The gap in r²SCAN+rVV10 is typically 20 to 30% too narrow, by our tests."], "caution": "The crystal's structure or ground state is in some doubt; see the notes after the results.", "structure": {"cell": {"a": 4.179, "c": 40.997}, "sites": [["Cd", "3a", 0, 0, 0], ["Cd", "3a", 0, 0, 0.2447], ["Cd", "3a", 0, 0, 0.4964], ["Cd", "3a", 0, 0, 0.7481], ["Se", "3a", 0, 0, 0.3091], ["S", "3a", 0, 0, 0.0617], ["S", "3a", 0, 0, 0.5582], ["S", "3a", 0, 0, 0.8099]], "relaxed_in": "r²SCAN+rVV10", "starting_structure": "a calculated one from the Alexandria database"}, "values": {"sites": {"Cd1": {"Vzz_1e21_V_per_m2": -1.14, "asymmetry": 0.0}, "Cd2": {"Vzz_1e21_V_per_m2": 1.32, "asymmetry": 0.0}, "Cd3": {"Vzz_1e21_V_per_m2": -0.143, "asymmetry": 0.0}, "Cd4": {"Vzz_1e21_V_per_m2": -0.143, "asymmetry": 0.0}, "Se": {"Vzz_1e21_V_per_m2": 3.94, "asymmetry": 0.0}, "S1": {"Vzz_1e21_V_per_m2": -0.41, "asymmetry": 0.0, "Vzz_axis": "along c (towards a neighbouring Cd)", "isotope": "33S", "quadrupole_coupling_size_MHz": 0.682, "highest_NQR_line_MHz": 0.341}, "S2": {"Vzz_1e21_V_per_m2": -0.56, "asymmetry": 0.0, "Vzz_axis": "along c (towards a neighbouring Cd)", "isotope": "33S", "quadrupole_coupling_size_MHz": 0.938, "highest_NQR_line_MHz": 0.469}, "S3": {"Vzz_1e21_V_per_m2": -0.56, "asymmetry": 0.0, "Vzz_axis": "along c (towards a neighbouring Cd)", "isotope": "33S", "quadrupole_coupling_size_MHz": 0.933, "highest_NQR_line_MHz": 0.466}}}, "ground_state": {"method": "r²SCAN+rVV10", "program": "dft", "energy_above_hull_meV_per_atom": 7, "magnetic_order": "none"}, "notes_on_the_results": {"notes": ["By Löwdin's projections, S1's p orbital along the axis of Vzz holds 1.75 electrons, and the two across it 1.75 each on average; S2's p orbital along the axis of Vzz holds 1.75 electrons, and the two across it 1.75 each on average; S3's p orbital along the axis of Vzz holds 1.75 electrons, and the two across it 1.75 each on average. These counts move charge from anions to cations, so they compare only between sites with like neighbours, and to about 0.03 electron. So small an imbalance says little about the gradient.", "The remaining notes are on the crystal's structure and ground state.", "Another structure of this formula, one from Alexandria in space group Pmn2_1, lies 5 meV per atom below the crystal."]}, "run_times": {"this_property": ["r²SCAN+rVV10 single point with electric field gradients (8 atoms, 196 k-points): 29 s on 4 vCPUs (AMD EPYC).", "r²SCAN+rVV10 single point (8 atoms, 196 k-points): 26 s on 4 vCPUs (Intel Xeon).", "Together these used 3.7 vCPU-minutes."]}}